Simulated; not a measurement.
{"formula": "La2AgIn", "space_group": "Pmm2", "property": "optical response and colour of a metal", "method": {"name": "r²SCAN", "program": "dft", "known_error": "In our tests on 21 metals, its reflectance near 633 nm missed the measured one by 4 percentage points in the median, but by 19 to 28 in copper, TiN and AuAl₂, and in an earlier test by 38 in VN."}, "notes": ["The spectrum is that of independent particles, without local fields or spin–orbit coupling. The free electrons' damping isn't calculated, but taken as 0.1 eV. The transitions between bands are smeared by 0.1 eV, and their lifetimes, which would smooth peaks and dips, are left out.", "A reflectance is a flat surface's at normal incidence, and the colour is that of its mirror reflection in daylight. They and ε are means over polarisations. The film is free-standing and has that mean ε, and the sunlight is AM1.5G. The sphere is far smaller than the wavelength, and a value for a range is a mean over photon energy.", "r²SCAN puts the filled d bands of Ag too high, so any transitions from them begin too low, in a true metal by some tenths of an eV. r²SCAN misplaces the f levels of La, so the transitions from or to them are unreliable.", "The lowest plasmon is taken as the first energy at which ε₁ rises through zero with an ε₂ under 2, or under 5 if that zero is sharp. The strongest peak of energy loss can lie far higher. Over 8 eV ε₁ often grazes zero, so the plasmon can be many eV wide, and another zero could have counted. Its energy hasn't been tested against measurement."], "caution": "The crystal's structure or ground state is in some doubt; see the notes after the results.", "structure": {"cell": {"a": 3.849, "b": 5.247, "c": 5.67}, "sites": [["La", "1a", 0, 0, 0], ["La", "1b", 0, 0.5, 0.397], ["Ag", "1c", 0.5, 0, 0.5318], ["In", "1d", 0.5, 0.5, 0.8761]], "relaxed_in": "r²SCAN", "starting_structure": "a calculated one from the Alexandria database"}, "values": {"unscreened_plasma_energy_of_free_electrons_eV": 2.71, "least_unscreened_plasma_energy_over_polarisations_eV": 2.03, "polarisation_of_plasmon_and_onset": "along a", "lowest_plasmon_eV": 11.16, "interband_onset_eV": null, "reflectance_percent": {"450 nm": 51, "550 nm": 58, "633 nm": 59, "650 nm": 59}, "permittivity_at_633_nm": {"ε1": -5.2, "ε2": 19}, "interband_ε2": {"0.5 eV": 65, "0.75 eV": 46, "1 eV": 35, "1.25 eV": 34, "1.5 eV": 29, "2 eV": 18, "3 eV": 11, "5 eV": 6.9}, "plasmonic_quality_−ε1/ε2_at_633_nm": 0.28, "colour_CIELAB": {"L*": 80, "a*": 0, "b*": 6, "C*": 6}, "sunlight_absorbed_by_an_opaque_piece_percent": 41, "daylight_through_a_10_nm_film_percent": 27, "width_of_hyperbolic_range_eV": 0.0, "absorption_of_a_small_sphere_in_water_um2_per_um3": {"400 to 700 nm": 20, "700 to 1350 nm": 4.7}, "mean_interband_ε2_from_800_to_2500_nm": 40}, "ground_state": {"method": "r²SCAN", "program": "dft", "energy_above_hull_meV_per_atom": 33, "magnetic_order": "none"}, "notes_on_the_results": {"notes": ["The free electrons' plasma energy is 2.71 eV (3.4 along a, 2.0 along b and 2.5 along c). The plasmon is given for light polarised along a, where the crystal conducts best. That polarisation's ε₁ first rises through zero at 0.87 eV, but with an ε₂ of 30 that is too damped to count as a plasmon. The lowest zero that is sharp, or has little loss, is the plasmon at 11.16 eV.", "For light polarised along a, the ε₂ of the transitions between bands is already over 1 at 0.3 eV, the lowest energy that is looked at, so no onset is given. A clear window, in which it stays under 1 just above the plasmon, is looked for only where the plasmon lies under 5 eV.", "At 633 nm, depending on the polarisation, it reflects 58% along a, 62% along b and 56% along c, a contrast of 6 points.", "The absorption of a small sphere of it in water has no strong, clear peak between 0.5 and 5 eV, but rises to 72 μm² per μm³ by 5 eV. The sphere's plasmon needs ε₁ near −3.5 and a small ε₂.", "From 0.3 eV, the lowest energy that is looked at, to 0.88 eV, ε₁ is negative for one polarisation and positive for another, and that is the widest of several such stretches. But to count as hyperbolic it has to be larger in size than ε₂ in both, and no such range is 0.05 eV wide. Within that stretch it comes nearest at 0.30 eV, where ε is −71 + 121i along a, 48 + 81i along b and 3.6 + 69i along c.", "The remaining notes are on the crystal's structure and ground state.", "Another structure of this formula, one from the Materials Project in space group Fm-3m, lies 15 meV per atom below the crystal."]}, "run_times": {"this_property": ["r²SCAN single point with independent-particle optics (4 atoms, 540 k-points, 270-point k-mesh for the optics, 84 bands, k·p interpolation between the k-points): 74 s on 4 vCPUs (Intel Xeon)."]}}